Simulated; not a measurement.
{"material": "amorphous C₈₆Si₁₄ at 2.275 g/cm³", "family": "covalent amorphous films", "design": {"base": "C", "second": "Si", "second_percent": 14, "third": null, "third_percent": 0, "fourth": null, "fourth_percent": 0, "packing": 74}, "nominal_atomic_percent": {"C": 86.0, "Si": 14.0}, "method": "One cell of this glass, which learned potentials quenched from the melt and DFT then relaxed. One cell's values scatter about the glass's. Springs hindered gas molecules from forming while it was hot, and where there is Si they also hinder any O from bonding to C or H. The density is an input. So fast a quench leaves far more dangling bonds than a real film has, and the composition may really crystallise or unmix. VASP then calculated the cells in r²SCAN+rVV10 at one k-point, without spin. A cell counts as relaxed if no force is over 0.15 eV/Å. A learned potential proposes how the ions follow a strain or a field, and directions in which it slides are pinned. That can leave one cell's modulus a fifth too high. The moduli are Voigt's averages, an upper bound. Neighbours are counted within 0.4 Å of the sum of their covalent radii but not across four-membered rings, and their means are over the atoms other than hydrogen. The mean bond length averages each kind of bond's median, and leaves out bonds to hydrogen. The formation energy is from the elements' crystals and molecules, whose runs had their own cutoff and k-meshes, with no correction. The electrons' responses are plain r²SCAN's. The spectrum is of independent electrons on a finer mesh, with the empty bands raised by HSE06's shift. The index is at 633 nm, from ε∞ in a finite field, with that spectrum's dispersion. A defect's absorption can pull a cell's index below √ε∞.", "check_against_measurements": {"summary": "Against measurements on deposited films, at their measured densities, this method's mean error, and its root-mean-square error in a change, were: Young's modulus 15% high and 31% (9 cases, and 4 with no value); index 31% high and 76% (10 cases, and 7 with no value); dielectric constant κ 4% low and 23% (13 cases, and 1 with no value). Over amorphous materials of all sorts, they were 1% high and 2% for 50 bond lengths, and 1% high and 13% for 53 coordination numbers. The index did no better than predicting no change. No formation energy or thermal conductivity was compared.", "properties": {"Young's modulus": {"bar": "missed, with an error in a change of 31%, against a bar of 22% and 143% for predicting no change", "least_change_taken_as_resolved": "37%"}, "dielectric constant κ": {"bar": "missed, with an error in a change of 23%, against a bar of 15% and 40% for predicting no change", "least_change_taken_as_resolved": "27%"}, "mean bond length": {"bar": "missed, with an error in a change of 2.7% among films, against a bar of 2% and 22% for predicting no change", "least_change_taken_as_resolved": "4%"}, "mean coordination number": {"bar": "missed, with an error in a change of 13% (15% among films), against a bar of 10% and 69% for predicting no change", "least_change_taken_as_resolved": "17%"}}, "failed": {"refractive index": "an error in a change of 76%, against a bar of 3.5% and 18% for predicting no change"}}, "atoms_in_the_cell": {"C": 86, "Si": 14}, "density_g_per_cm3": 2.275, "youngs_modulus_gpa": 223.985, "mean_coordination": 3.26, "mean_bond_length_angstrom": 1.599, "formation_energy_ev_per_atom": 0.569, "pressure_gpa": -5.224, "bulk_modulus_gpa": 145.722, "shear_modulus_gpa": 90.039, "failures": [], "structure_from_the_learned_potential": {"cubic_cell_side_angstrom": 10.135, "positions_angstrom": {"C": [[7.407, 9.726, 9.573], [7.162, 6.957, 8.031], [6.112, 5.446, 4.785], [7.558, 9.465, 7.958], [5.929, 7.73, 7.737], [6.172, 9.031, 7.243], [1.074, 1.382, 2.396], [0.538, 1.069, 6.473], [7.551, 3.581, 1.24], [2.928, 1.828, 5.756], [1.136, 5.129, 6.833], [0.977, 6.467, 0.026], [5.574, 10.058, 4.926], [8.725, 0.274, 7.648], [8.743, 0.212, 9.983], [3.432, 9.061, 3.964], [6.92, 5.333, 5.946], [10.01, 3.558, 5.42], [3.564, 2.501, 8.183], [8.34, 3.113, 3.78], [4.73, 3.505, 5.499], [8.272, 8.025, 7.926], [6.265, 0.312, 0.28], [4.02, 2.361, 3.411], [5.268, 6.871, 0.968], [5.958, 2.418, 8.931], [5.036, 2.646, 7.882], [0.484, 5.53, 9.151], [9.26, 0.817, 6.5], [0.409, 1.161, 1.12], [3.698, 3.613, 2.681], [10.078, 4.294, 6.591], [8.926, 2.667, 5.012], [4.977, 4.577, 4.643], [6.711, 4.131, 6.73], [0.609, 1.279, 8.838], [2.16, 2.626, 0.244], [3.199, 3.056, 9.544], [5.121, 0.197, 2.555], [2.265, 6.849, 9.796], [7.675, 3.802, 7.683], [8.241, 5.201, 9.834], [9.474, 0.574, 8.818], [5.418, 2.358, 1.411], [4.143, 4.084, 10.134], [2.413, 7.098, 7.114], [4.095, 5.972, 8.406], [9.053, 4.346, 7.682], [7.138, 6.319, 9.443], [9.338, 0.412, 1.118], [2.733, 9.12, 5.288], [8.483, 1.441, 5.478], [7.589, 3.854, 10.027], [6.349, 6.226, 3.601], [5.933, 9.779, 1.554], [7.158, 3.203, 8.872], [8.813, 5.511, 1.056], [5.778, 6.046, 10.034], [7.653, 6.401, 6.641], [9.57, 7.779, 5.494], [4.661, 3.769, 1.399], [2.576, 6.265, 8.409], [4.69, 9.71, 3.844], [3.948, 4.86, 3.556], [2.008, 6.009, 6.016], [7.202, 7.263, 3.298], [3.672, 7.807, 7.041], [4.693, 5.192, 9.448], [8.486, 4.485, 1.873], [6.78, 2.702, 2.003], [1.277, 1.485, 7.577], [8.987, 4.155, 3.13], [3.885, 8.915, 6.269], [8.639, 7.414, 6.542], [1.095, 1.668, 10.112], [5.235, 9.484, 6.202], [5.759, 1.608, 0.075], [3.842, 2.465, 4.961], [9.345, 5.028, 8.861], [1.441, 5.37, 8.156], [4.736, 1.546, 2.499], [2.659, 1.985, 7.241], [7.205, 2.398, 3.292], [5.469, 3.386, 6.712], [0.682, 0.644, 3.481], [4.663, 7.121, 7.755]], "Si": [[1.648, 0.67, 5.086], [2.371, 5.84, 4.178], [8.975, 7.774, 3.684], [1.99, 2.997, 2.122], [2.41, 7.943, 2.919], [7.17, 0.802, 4.301], [5.169, 5.495, 2.29], [6.573, 8.042, 1.72], [0.586, 4.303, 3.786], [8.104, 7.932, 10.104], [3.434, 7.392, 0.939], [9.125, 10.006, 2.977], [9.851, 6.984, 1.383], [1.246, 7.858, 5.822]]}}, "structure_relaxed_by_dft": {"cubic_cell_side_angstrom": 10.135, "positions_angstrom": {"C": [[7.417, 9.753, 9.61], [7.156, 6.94, 8.04], [6.106, 5.457, 4.763], [7.556, 9.462, 7.968], [5.94, 7.724, 7.77], [6.186, 9.028, 7.272], [1.068, 1.446, 2.407], [0.531, 1.067, 6.481], [7.561, 3.546, 1.247], [2.926, 1.806, 5.763], [1.161, 5.116, 6.831], [0.98, 6.442, 0.036], [5.569, 10.031, 4.932], [8.721, 0.264, 7.661], [8.737, 0.228, 10.007], [3.423, 9.011, 3.97], [6.916, 5.328, 5.93], [10.019, 3.571, 5.413], [3.56, 2.5, 8.172], [8.328, 3.12, 3.815], [4.717, 3.501, 5.464], [8.291, 8.015, 7.96], [6.28, 0.336, 0.299], [4.023, 2.354, 3.415], [5.254, 6.903, 0.921], [5.952, 2.398, 8.901], [5.026, 2.615, 7.854], [0.492, 5.508, 9.151], [9.253, 0.808, 6.509], [0.373, 1.232, 1.136], [3.671, 3.608, 2.686], [10.093, 4.3, 6.587], [8.927, 2.669, 5.032], [4.976, 4.58, 4.605], [6.698, 4.129, 6.703], [0.592, 1.294, 8.845], [2.138, 2.654, 0.239], [3.198, 3.055, 9.535], [5.12, 0.184, 2.572], [2.275, 6.836, 9.812], [7.665, 3.803, 7.667], [8.26, 5.149, 9.844], [9.475, 0.579, 8.831], [5.413, 2.351, 1.423], [4.132, 4.066, 10.127], [2.427, 7.11, 7.136], [4.112, 5.955, 8.414], [9.056, 4.353, 7.673], [7.166, 6.264, 9.467], [9.32, 0.456, 1.145], [2.743, 9.09, 5.298], [8.474, 1.438, 5.497], [7.607, 3.798, 10.027], [6.341, 6.238, 3.571], [5.962, 9.796, 1.588], [7.152, 3.182, 8.852], [8.839, 5.467, 1.06], [5.799, 6.007, 10.052], [7.671, 6.382, 6.657], [9.571, 7.772, 5.495], [4.648, 3.759, 1.406], [2.588, 6.261, 8.432], [4.687, 9.684, 3.853], [3.924, 4.874, 3.547], [2.027, 5.995, 6.012], [7.208, 7.267, 3.256], [3.681, 7.831, 7.09], [4.708, 5.156, 9.441], [8.483, 4.461, 1.887], [6.772, 2.672, 2.024], [1.277, 1.468, 7.585], [8.96, 4.169, 3.171], [3.885, 8.932, 6.311], [8.654, 7.382, 6.565], [1.051, 1.731, 10.115], [5.24, 9.485, 6.23], [5.764, 1.611, 0.07], [3.82, 2.465, 4.951], [9.355, 4.993, 8.864], [1.454, 5.366, 8.162], [4.71, 1.534, 2.512], [2.65, 1.967, 7.238], [7.198, 2.374, 3.304], [5.463, 3.372, 6.676], [0.688, 0.678, 3.482], [4.671, 7.123, 7.791]], "Si": [[1.637, 0.662, 5.08], [2.373, 5.866, 4.174], [8.944, 7.814, 3.712], [1.939, 3.081, 2.095], [2.453, 7.915, 2.864], [7.177, 0.792, 4.313], [5.142, 5.514, 2.247], [6.584, 8.045, 1.673], [0.572, 4.357, 3.76], [8.164, 7.911, 9.98], [3.475, 7.649, 0.807], [9.121, 10.037, 2.987], [9.843, 6.987, 1.353], [1.248, 7.841, 5.857]]}}, "run_times": ["melt and quenches on learned NEPs in LAMMPS, and an anneal on PET-MAD-S 1.6, 6 runs (100 atoms): 5,472 to 5,688 s each on 4 vCPUs (AMD EPYC).", "r²SCAN+rVV10 relaxation in VASP, 5 runs (100 atoms): 320 to 1,696 s each on 16 vCPUs (AMD EPYC).", "a step, with no result, 4 runs: 55 to 59 s each on 16 vCPUs (AMD EPYC, Intel Xeon).", "r²SCAN+rVV10 elastic constants in VASP, 5 runs (100 atoms): 490 to 1,400 s each on 16 vCPUs (AMD EPYC, Intel Xeon).", "HSE06 levels in VASP, 4 runs (100 atoms): 88 to 134 s each on 16 vCPUs (AMD EPYC).", "r²SCAN optical spectrum in VASP, 4 runs (100 atoms): 214 to 356 s each on 16 vCPUs (AMD EPYC, Intel Xeon)."]}